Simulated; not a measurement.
{"material": "amorphous Ni₄₄Ti₂₇Al₁₉P₁₀", "nominal_atomic_percent": {"Al": 19.0, "Ni": 44.0, "P": 10.0, "Ti": 27.0}, "how_its_cells_were_made": "The learned potential PET-MAD-S 1.6 cooled 6 melts of about 100 atoms (starting temperature 1900 to 2000 K) at 20 to 22 K/ps, with its pressure corrected to DFT's, to 45% of their starting temperature, and then to 300 K in a few ps. VASP, in r²SCAN at one k-point, without spin, then relaxed each glass's atoms and volume at 0 K. So fast a quench leaves more disorder than a real glass has, and the composition may really crystallise or unmix.", "cell": "Number 4 of 6. One cell's values scatter about the glass's.", "atoms_in_the_cell": {"Al": 20, "Ni": 45, "P": 10, "Ti": 28}, "structure": {"method": "A learned potential's quench, relaxed in r²SCAN by VASP.", "cubic_cell_side_angstrom": 11.028, "positions_angstrom": {"Al": [[9.08, 1.74, 10.63], [4.52, 3.54, 10.65], [6.2, 9.57, 2.81], [1.91, 0.31, 1.07], [6.13, 2.68, 8.17], [9.0, 4.56, 4.69], [10.18, 7.28, 7.89], [1.76, 7.64, 3.57], [6.58, 8.32, 6.27], [7.87, 1.99, 1.99], [9.7, 4.58, 7.43], [6.72, 6.8, 2.58], [10.56, 0.91, 3.24], [1.88, 3.19, 0.56], [6.68, 5.86, 5.07], [3.88, 8.82, 6.79], [3.44, 0.41, 3.54], [2.38, 4.81, 6.98], [5.6, 3.27, 2.04], [6.63, 3.02, 4.39]], "Ni": [[7.24, 10.85, 0.88], [5.62, 5.4, 1.12], [5.06, 10.08, 4.92], [8.39, 10.31, 7.32], [2.49, 2.73, 5.74], [7.66, 8.19, 4.21], [3.41, 4.32, 2.02], [5.79, 6.37, 10.01], [6.08, 9.76, 10.03], [3.53, 6.68, 2.4], [5.44, 8.08, 8.31], [5.12, 5.1, 3.59], [5.25, 1.51, 5.81], [11.0, 5.83, 5.71], [9.86, 0.29, 5.57], [4.16, 2.79, 3.95], [8.69, 5.82, 9.38], [1.24, 9.98, 2.85], [7.68, 4.54, 2.62], [8.28, 8.71, 1.92], [0.71, 5.68, 8.29], [2.3, 4.21, 9.53], [7.4, 0.81, 9.19], [3.22, 1.41, 10.43], [9.94, 9.36, 3.54], [6.1, 1.82, 0.2], [8.3, 3.32, 8.89], [5.25, 8.02, 1.16], [8.77, 2.13, 4.36], [1.28, 0.68, 4.96], [9.56, 10.46, 9.53], [4.55, 4.66, 8.52], [0.68, 3.26, 7.91], [8.56, 6.49, 6.29], [7.56, 3.9, 6.43], [5.86, 0.95, 3.06], [2.62, 9.46, 4.86], [3.74, 1.89, 1.67], [7.69, 6.88, 0.36], [4.49, 6.39, 6.49], [1.17, 8.09, 8.92], [3.62, 9.23, 2.58], [7.69, 1.58, 6.67], [11.02, 1.79, 1.0], [8.32, 10.96, 3.0]], "P": [[4.39, 8.31, 10.26], [0.36, 4.78, 3.81], [8.17, 9.19, 10.86], [1.34, 6.28, 10.28], [1.24, 1.31, 7.18], [0.47, 9.64, 5.05], [0.75, 9.88, 10.06], [0.04, 8.23, 1.95], [9.37, 5.51, 0.84], [5.12, 0.74, 9.56]], "Ti": [[7.41, 4.15, 10.98], [10.21, 7.64, 10.72], [0.3, 10.04, 7.53], [5.85, 10.7, 7.52], [9.37, 8.69, 5.84], [7.37, 10.9, 5.07], [4.58, 10.68, 0.84], [3.37, 2.38, 8.2], [1.54, 7.55, 6.34], [0.89, 5.81, 1.61], [3.59, 5.98, 0.15], [9.54, 6.7, 3.13], [2.7, 5.15, 4.31], [10.97, 2.84, 5.4], [6.72, 5.64, 7.92], [7.86, 8.31, 8.66], [9.69, 1.48, 7.89], [0.81, 1.31, 9.69], [4.79, 3.97, 6.11], [10.03, 3.56, 2.2], [10.61, 4.15, 10.15], [1.73, 2.66, 3.18], [3.15, 10.14, 9.15], [2.21, 8.43, 0.59], [4.52, 7.65, 4.33], [3.34, 0.31, 6.3], [10.25, 10.4, 0.95], [3.24, 6.78, 8.63]]}}, "density": {"method": "The volume that VASP's r²SCAN gave after the learned potential's quench.", "known_error": "Against 31 measured amorphous metals it was 3% high on average, and its root-mean-square error in a change was 9%.", "g_per_cm3": 5.98}, "resistivity": {"method": "Calculated by the Kubo–Greenwood formula, in r²SCAN without spin, by our plane-wave PAW DFT code, at 500 eV on a shifted 3×3×3 mesh. The formula's delta function is broadened to a half-width of 0.1 eV at 1/e of its height. The conductivity is averaged over the axes. The structure is VASP's relaxed one, with no thermal motion, so the temperature enters only by the Fermi function. Spin–orbit coupling, localisation beyond the cell, and a real sample's impurities, voids and surfaces are left out.", "known_error": "It narrowly missed our bar on 93 measured amorphous metals with under 40% of Mn, Fe and Co. It was about 10% low on average, and the root-mean-square error of the logarithm was 26% (32% among films), against 53% for one constant. By a split made afterwards, the 71 that are based on transition metals give 21% against 28%, with 83% of clearly different pairs in the right order, where our bar is 85%. All ten that measure over 300 µΩ cm came out at 0.4 to 0.7 of that. Only one of the 93 held nitrogen, and none was a boride or phosphide of an early transition metal.", "cautions": ["Some of these results are doubtful; see the notes after them."], "at_300_k_microohm_cm": 209.0, "at_other_broadenings_microohm_cm": {"0.05 eV": 207.0, "0.2 eV": 198.0, "0.4 eV": 194.0}, "notes_on_the_results": {"cautions": ["In this cell, the program found no broadening at which the conductivity is level at 300 K.", "The ten checked alloys that were calculated at over 200 µΩ cm came out at 0.5 to 1.4 of their measured values, and mostly too low."]}}, "density_of_states": {"method": "Our sums over the same levels, in r²SCAN without spin, by our plane-wave PAW DFT code, each broadened by exp(−x²/s²) with s = 0.15 eV, and counting both spins.", "known_error": "It wasn't checked against measurements. A measured Sommerfeld coefficient is larger than the bare one, by the electrons' coupling to vibrations and spins.", "at_the_fermi_level_per_ev_and_atom": 0.64}, "run_times": ["r²SCAN ground state and Kubo–Greenwood sums in our DFT code (103 atoms): 185 s on 16 vCPUs (AMD EPYC)."]}